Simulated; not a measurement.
{"title": "A matched pair for the selective deposition of Mo: Mo(CO)₆, with thiophene as the inhibitor, on W(110) and on Si₃N₄", "precursor": "Mo(CO)₆ [hexacarbonylmolybdenum]", "inhibitor": "thiophene", "series": ["Selective deposition: each precursor, after thiophene, on two surfaces. The first is bare W(110), and the second is amorphous Si₃N₄ with 4.3 NH₂ and 4.3 NH per nm²", "Selective deposition: Mo(CO)₆ [hexacarbonylmolybdenum], after each inhibitor, on two surfaces. The first is bare W(110), and the second is amorphous Si₃N₄ with 4.3 NH₂ and 4.3 NH per nm²"], "method": "Plane-wave PAW DFT, on periodic slabs. Learned potentials quenched any glass and proposed the poses and paths, and r²SCAN+rVV10 refined the lowest, so it gives the structures, bond lengths and charges. The other functionals' energies are single points on those structures, with hybrids only where the slab has a gap. A lower pose or path may exist, and only a few sorts of first reaction were searched. On a layer those were up to three sorts at what is left of the surface, and one attack on the inhibitor.", "known_errors": "Such calculations failed our test of whether they predict a measured selectivity. A kinetic rule, which we fixed beforehand, turned their energies into a call of growth on one surface, on the other, or with no selectivity. It was right for 22 of 50 published cases (44%), where always saying “no selectivity” is right for 25. Of the 25 selective cases it got 6 and had 3 backwards, and it called 9 of the other 25 selective. Where all the functionals agreed it was right for 19 of 38. On 24 further cases it got 11, as does that same guess. This tests the slabs, the energies and that rule together, and says nothing of any one energy's accuracy. The simpler comparisons of rates that are given here weren't tested themselves, and neither they nor the methods' agreement should be read as a forecast of whether or where a film grows. Each surface is one small, ideal patch, which is taken to stay as it is. A rate is that of the most reactive site that was found, however scarce, so a face with few such sites can seem as reactive as one with many. Steps, grain boundaries, dirt, later reactions, the precursor's decomposition in the gas and the growth of nuclei are left out, so a ratio of first steps' rates isn't a film's selectivity. This method's transition states missed our check against measurements: r²SCAN+rVV10 put 18 of 19, mostly of small molecules on silicon and metals, lower against the gas than experiments do, and was off by 0.38 eV on average (76% of their mean size, or 3.7 decades in a rate at 250 °C), and rev-vdW-DF2 by 0.30 eV (59%). A second check judged r²SCAN+rVV10's mean errors by pass marks that we fixed beforehand. Its measurements are mostly of small molecules, and its desorptions mostly of weakly bound ones, near 200 K. The 55 free-energy barriers to desorption from metals were 22% off, mostly too high, which passes, but is no better than guessing one value for all (rev-vdW-DF2 was 30% off, mostly too low, and misses). Without Au and Ag r²SCAN+rVV10's error is 32%, which would miss. The 31 on bare oxides and graphite were 18% off, which passes (rev-vdW-DF2 was 29% off, and misses). The 20 prefactors of desorption were 1.5 decades off, mostly too high, which only just passes, but is no better than guessing one value for all. The 16 free-energy barriers to a first reaction on metals were 26% off, mostly too low, which misses (rev-vdW-DF2 was 26% off, mostly too low, and misses). The 14 free-energy barriers to a layer's decomposition on metals were 51% off, mostly too high, which misses, and is no better than guessing one value for all (rev-vdW-DF2 was 50% off, and misses). The worst was four times too high, in a perfect layer that left its fragments no free site, and 3 more layers gave no value. The 10 chances that a precursor reacts at a collision were 4.2 decades off, too high in 8, which misses, and is no better than guessing one value for all (rev-vdW-DF2 was 4.0 decades off, too high in 8, and misses). About half of those references are our estimates from the dose that saturates a face, whereas the calculation is for its best site. The 12 chances that H₂ or CH₄ reacts at a collision with a metal were 1.6 decades off, too high in 12, which passes (rev-vdW-DF2 was 1.0 decades off, too high in 10, and passes). The 43 full layers' densities were 27% off, which misses. On metals the outcome was right for 42 of 43 molecules that react on heating, and 18 of 27 that leave whole, which misses. Another 5 of its slowest cases hadn't ended. No rate was checked for a precursor of Mo, Ru or Hf, on a native oxide, or for any precursor on a layer. The Si₃N₄ slab isn't in its lowest form. The values here count from the slab as it was prepared, unless they say otherwise.", "definitions": "Energies are electronic ones, in eV, with no zero-point term. A binding energy, a top and a reaction energy count from the surface and the molecule apart, and are negative where they lie lower. A reaction's top is its highest saddle, or what stands in for one, and its products may lie higher still. Its barrier is that top above the whole molecule's bound state, as it's given. No barrier was searched between that state and the gas or a path's start, so the desorption barrier is taken as the binding's size. A reaction's values are those of the site where its path was followed, and its product may lie lower at another. A table of the fastest reaction's rates takes each method's own fastest at each temperature. But on a layer each reaction's way in from the gas was followed too, and gives the top where it's the harder step. A star marks what is bound to the surface, and ·H a molecule or ligand that has taken up a hydrogen.", "rates": {"about": "Rates are by transition-state theory, from each named method's energies on r²SCAN+rVV10's structures, with a value for each temperature. The spread is the range of the methods' logarithms. rev-vdW-DF2 and optB88-vdW are close kin, so their agreement shows little. Gases are ideal, with their translation, rigid rotation, symmetry number and spin. Calculated vibrations are r²SCAN+rVV10's harmonic ones, of the whole molecule and of the surface's light atoms that it engages. A small imaginary one counts as real, and any under 50 cm⁻¹ is raised to that. Estimated vibrations come from a rule of ours, which turns a gas's rigid motions into soft vibrations and is fitted to calculated ones, so their prefactors are only typical ones. On 919 calculated states, most of them outside that fit, it misses the free energy's thermal part by 12% on average (about 13-fold in a rate at 280 °C), and by far more with bulky ligands, so it's shifted to match a like calculated state where there is one. For a bulky precursor that is bonded or reacting on an insulator's layer, that shift instead comes from fits of ours to how tightly its structure is held, made on about 4,000 calculated states. With each face left out in turn, they miss those states' thermal part by 5% on average (about threefold in a rate at 250 °C). They're less sure in the most crowded states, and at a top that is no saddle. On a conductor's layer the same fits are used, and are less sure, since they were made on insulators. They're corrected there by half of their mean miss on the clean face, for that precursor or else for others. Every site is taken to cover 0.2 nm², to match the calculated one, to ignore its neighbours and to trap each molecule that strikes it while it's empty. Desorption follows from that by detailed balance. “At once” marks a constant over kT/h, about 10¹³ s⁻¹, where this theory fails and no spread is given. A reaction's rate is how fast an unreacted site is converted for good, if that were its only reaction. A product can fall back until its by-product leaves, or until a further step uses it up, which is assumed to take a second. Only the time that a site spends unreacted is counted, so a rate can exceed that step's. A reaction with no barrier, whose product lies below the bound molecule, is taken straight from the gas, with no wait as that molecule, so its rate is an upper limit. An H atom that splits off an arriving molecule on a metal is assumed not to return. The rate includes the wait for a molecule, so it can't exceed the collisions, and methods that all reach that limit may still differ on the barrier. Tunnelling, other conformers and a weakly bound molecule's free gliding are left out, so the spread isn't the whole error. These are single steps on an ideal face, and not rates of growth.", "celsius": [150, 250, 350], "pressures_Pa": {"precursor": 10, "inhibitor": 100}}, "surfaces": {"W(110)": {"is": "bare W(110)", "work_function_eV": {"r²SCAN+rVV10": 4.99}}, "Si₃N₄": {"is": "amorphous Si₃N₄ with 4.3 NH₂ and 4.3 NH per nm²", "note": "This is one patch of 1.2 nm² of one glass, whose sites differ from each other and from other patches'. Its top has tetrahedra that share an edge, which may be unusually reactive.", "slab's_band_edges_from_the_vacuum_eV": {"r²SCAN+rVV10": {"highest_filled": -4.53, "lowest_empty": -0.76}, "HSE06-D3(BJ)": {"highest_filled": -5.15, "lowest_empty": -0.75}}}}, "precursor_on_the_clean_surfaces": {"W(110)": {"cell": "1.13 nm², 64 atoms before the gas, 3×3 k-points and 540 eV", "doubts": ["Some of these results are doubtful; see the notes after them."], "whole_molecule": {"held_by": "8 bonds between its C and the face's W, 4 bonds between its Mo and the face's W and 4 bonds between its O and the face's W", "shortest_distances_Å": {"its C to the face's W": 2.01, "its Mo to the face's W": 2.74, "its O to the face's W": 2.05}, "its_most_stretched_bond": "Mo–C, by 27%", "bader_charge_of_the_bound_molecule_e": -3.26, "binding_energy_eV": {"r²SCAN+rVV10": -5.52, "rev-vdW-DF2": -4.76, "optB88-vdW": -4.43, "spread": "1.09 eV (20%)"}, "vibrations": "calculated", "desorption": {"log10_prefactor_per_second_at_250_C": 19.9, "log10_rate_constant_per_second": {"r²SCAN+rVV10": [-46.4, -33.7, -25.1], "rev-vdW-DF2": [-37.3, -26.3, -18.9], "optB88-vdW": [-33.3, -23.1, -16.2], "spread": [13.1, 10.6, 8.9]}}}, "fastest_reaction_by_r²SCAN+rVV10_at_250_C": {"equation": "Mo(CO)₆ → Mo(CO)₅* + CO*", "doubts": ["Some of these results are doubtful; see the notes after them."], "sort": "scission of its Mo–CO bond", "lengths_at_its_top_Å": {"Mo–C, parting": 2.58}, "bader_charge_of_the_gas's_atoms_at_its_end_e": -3.26, "vibrations": "calculated and estimated", "notes_on_the_results": {"doubts": ["A constrained structure stands in for its transition state, so its rate is rough.", "Its reaction energy is that of a lower form of the product, to which no way was calculated."]}}, "notes_on_the_results": {"doubts": ["The bound molecule has a bond far longer than in the gas (Mo–C, by 27%), so it's only loosely called whole."]}}, "Si₃N₄": {"whole_molecule": {"held_by": "1 hydrogen bond between its O and the face's H", "shortest_distances_Å": {"its O to the face's H": 2.25}, "bader_charge_of_the_bound_molecule_e": -0.04, "binding_energy_eV": {"r²SCAN+rVV10": -0.55, "rev-vdW-DF2": -0.41, "optB88-vdW": -0.62, "HSE06-D3(BJ)": -0.67, "ωB97M-V": -0.6, "spread": "0.26 eV (47%)"}, "vibrations": "calculated", "desorption": {"log10_prefactor_per_second_at_250_C": 16.8, "log10_rate_constant_per_second": {"r²SCAN+rVV10": [11.6, 12.6, "at once"], "rev-vdW-DF2": ["at once", "at once", "at once"], "optB88-vdW": [10.7, 11.9, 12.7], "HSE06-D3(BJ)": [10.1, 11.4, 12.3], "ωB97M-V": [10.9, 12.1, 12.8]}}}, "fastest_reaction_by_r²SCAN+rVV10_at_250_C": {"equation": "Mo(CO)₆ → Mo(CO)₅* + CO", "sort": "loss of its CO to the gas", "lengths_at_its_top_Å": {"Mo–C, parting": 2.66, "Mo–N, forming": 2.89}, "reaction_energy_with_the_by_product_in_the_gas_eV": {"r²SCAN+rVV10": -0.04, "rev-vdW-DF2": 0.04, "optB88-vdW": -0.15, "HSE06-D3(BJ)": -0.2, "ωB97M-V": -0.19, "spread": "0.24 eV"}, "desorption_barrier_of_the_by_product_eV": {"r²SCAN+rVV10": 0.32, "rev-vdW-DF2": 0.29, "optB88-vdW": 0.37, "HSE06-D3(BJ)": 0.35, "ωB97M-V": 0.32, "spread": "0.08 eV (25%)"}, "vibrations": "calculated", "log10_prefactor_per_second_at_250_C": 12.6}, "other_reactions": [{"equation": "Mo(CO)₆ → MoC₆O₆(NH₂)*, with what it took from the face in brackets", "doubts": ["Some of these results are doubtful; see the notes after them."], "r²SCAN+rVV10": {"reaction_energy_eV": -0.6}, "notes_on_the_results": {"doubts": ["Its reaction energy is that of a lower form of the product, to which no way was calculated."]}}]}}, "inhibitor_on_the_clean_surfaces": {"W(110)": {"cell": "1.13 nm², 64 atoms before the gas, 3×3 k-points and 510 eV", "whole_molecule": {"held_by": "6 bonds between its C and the face's W and 1 bond between its S and the face's W", "shortest_distances_Å": {"its C to the face's W": 2.17, "its S to the face's W": 2.47}, "its_most_stretched_bond": "C–C, by 8%", "bader_charge_of_the_bound_molecule_e": -1.09, "binding_energy_eV": {"r²SCAN+rVV10": -3.07, "rev-vdW-DF2": -2.73, "optB88-vdW": -2.54, "spread": "0.53 eV (17%)"}, "vibrations": "calculated", "desorption": {"log10_prefactor_per_second_at_250_C": 18.2, "log10_rate_constant_per_second": {"r²SCAN+rVV10": [-18.1, -11.1, -6.4], "rev-vdW-DF2": [-13.9, -7.8, -3.6], "optB88-vdW": [-11.7, -6.0, -2.1], "spread": [6.4, 4.3]}}}, "fastest_reaction_by_r²SCAN+rVV10_at_250_C": {"equation": "thiophene → C₄H₄S*, with its ring open", "doubts": ["Some of these results are doubtful; see the notes after them."], "sort": "scission of its C–S bond", "lengths_at_its_top_Å": {"C–S, parting": 1.85}, "bader_charge_of_the_gas's_atoms_at_its_end_e": -1.67, "vibrations": "calculated", "log10_prefactor_per_second_at_250_C": 12.7, "notes_on_the_results": {"doubts": ["Its saddle is very loose, or another motion's."]}}, "other_reactions": [{"equation": "thiophene → C₄H₃S* + H*, by C–H scission"}]}, "Si₃N₄": {"whole_molecule": {"held_by": "no bond or hydrogen bond, going by distances", "shortest_distances_Å": {"its H to the face's N": 2.52}, "bader_charge_of_the_bound_molecule_e": -0.01, "binding_energy_eV": {"r²SCAN+rVV10": -0.55, "rev-vdW-DF2": -0.49, "optB88-vdW": -0.62, "HSE06-D3(BJ)": -0.67, "ωB97M-V": -0.61, "spread": "0.18 eV (33%)"}, "vibrations": "calculated", "desorption": {"log10_prefactor_per_second_at_250_C": 15.7, "log10_rate_constant_per_second": {"r²SCAN+rVV10": [10.4, 11.4, 12.1], "rev-vdW-DF2": [11.2, 12.0, 12.6], "optB88-vdW": [9.6, 10.8, 11.5], "HSE06-D3(BJ)": [9.0, 10.3, 11.2], "ωB97M-V": [9.7, 10.8, 11.6], "spread": [2.2, 1.7, 1.4]}}}, "reactions": "None was found, of the sorts that are searched."}}, "inhibitor_layers": {"W(110)": {"form": "a layer of C₄H₄S from thiophene, held by S–W and C–W bonds (thiophene → C₄H₄S*)", "molecules_in_the_cell": 4, "molecules_per_nm2": 2.7, "height_Å": 3.0, "bonds_to_the_face": {"C–W": {"for_each_molecule": 6.8, "mean_Å": 2.32}, "S–W": {"for_each_molecule": 3.0}}, "share_of_the_face_hidden_from_above": 0.85, "widest_opening_with_one_missing_Å": 3.8, "energy_of_adding_the_first_eV": {"r²SCAN+rVV10": -4.52, "rev-vdW-DF2": -4.1, "optB88-vdW": -3.91, "spread": "0.61 eV (13%)"}}, "Si₃N₄": {"no_layer": "No layer was built, since by r²SCAN+rVV10 the whole molecule leaves within a second even at 100 °C, and no reaction that was found would leave a lasting product within an hour at 1 kPa and up to 400 °C."}}, "precursor_on_a_layer_with_one_molecule_missing": {"W(110)": {"cell": "1.48 nm², with 111 atoms in the slab and its layer, 2×2 k-points and a cutoff of 540 eV", "not_searched": ["No further reaction was searched, since in the learned potential the precursor reacts freely with the face itself."], "whole_molecule": {"held_by": "no bond or hydrogen bond, going by distances", "shortest_distances_Å": {"its O to the face's W": 3.12}, "height_of_its_Mo_above_the_undisturbed_layer's_highest_heavy_atom_Å": 3.0, "bader_charge_of_the_bound_molecule_e": -0.09, "binding_energy_eV": {"r²SCAN+rVV10": -0.62, "rev-vdW-DF2": -0.46, "optB88-vdW": -0.67, "spread": "0.21 eV (34%)"}, "vibrations": "estimated", "desorption": {"log10_prefactor_per_second_at_250_C": 16.4, "log10_rate_constant_per_second": {"r²SCAN+rVV10": [10.4, 11.6, 12.3], "rev-vdW-DF2": [12.2, "at once", "at once"], "optB88-vdW": [9.7, 11.0, 11.9], "spread": [null, null]}}}, "fastest_reaction_by_r²SCAN+rVV10_at_250_C": {"equation": "Mo(CO)₆ → Mo(CO)₅* + CO*", "doubts": ["Some of these results are doubtful; see the notes after them."], "sort": "scission of its Mo–CO bond", "vibrations": "estimated", "notes_on_the_results": {"doubts": ["No barrier was found on the path to its product, so its rate is an upper limit.", "That nothing hinders its way from the gas is the learned potential's finding alone.", "Other bonds changed too, or an inhibitor was pushed up, and the energies include that."]}}}}, "run_times": {"about": "Measured hours of all the calculations that this pair draws on, most of which other records share. A card is a GPU.", "programs": ["dft", "dft", "PET-MAD-S 1.6.0", "simple-dftd3 1.7"], "r²SCAN+rVV10": {"core_hours": 681.67}, "rev-vdW-DF2": {"core_hours": 72.17}, "optB88-vdW": {"core_hours": 96.03}, "HSE06-D3(BJ)": {"core_hours": 0.11, "card_hours": 0.06}, "ωB97M-V": {"core_hours": 0.34, "card_hours": 0.09}, "searches, and other runs": {"core_hours": 192.86, "card_hours": 0.11}}}